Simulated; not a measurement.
{"formula": "Sr3Fe2O5Br2", "space_group": "I4/mmm", "property": "relaxed structure and formation energy", "method": {"name": "r²SCAN+U+rVV10 (U = 2.5 eV on Fe)", "program": "dft", "known_error": "On oxides and halides with a U in our tests, it missed measured formation enthalpies by 0.03 eV per atom and volumes by 2% on average. Its competing phases and elements may have used any of our builds. Put on one zero, their energies agreed within 0.13 meV per atom in nine of ten, but about one magnetic run in fifty ended in another state."}, "notes": ["The hull is built from a list of measured and predicted phases of these elements, in the same method. Most of those were relaxed by a learned potential and then loosely by DFT, which in a few left the potential's cell as it was.", "The energies of the metals with a U, and of O₂, F₂ and Cl₂, each have a shift that is fitted to measured formation enthalpies.", "A label such as Sr1 counts that element's sites, in the structure's order.", "Our list of phases has no other structure of this formula, so none was compared.", "Its gap is called direct or indirect in the zone of the magnetic cell, which is twice as large as the crystal's primitive cell and folds its bands.", "In our tests on oxides, the gap in r²SCAN with a U missed measured ones by 0.5 eV on average, and was about as often too wide as too narrow.", "r²SCAN+U+rVV10 can choose the wrong magnetic order, or give one to a crystal that really has none."], "values": {"formation_energy_eV_per_atom": -2.462, "energy_above_hull_meV_per_atom": 0, "band_gap_eV": 2.65, "gap_is_direct": false, "least_direct_gap_eV": 2.68, "density_g_per_cm3": 5.14, "volume_Å3_per_atom": 16.53, "magnetic_order": "antiferromagnetic", "kind_of_order_is_decided_in_this_method": true, "net_moment_μB_per_formula_unit": 0.0, "dimensions_of_bonding": 2, "is_polar": false, "nearest_neighbours_Å": {"Fe–O": 1.87, "Sr–O": 2.53, "Sr–Br": 3.12}, "neighbours": {"Sr1": "12 O (4 at 2.80 and 8 at 2.90 Å) [SrO₁₂ cuboctahedron]", "Sr2": "4 O at 2.53 Å, 5 Br (4 at 3.12 and 1 at 3.91 Å), 4 Fe at 3.34 Å and 1 Sr at 3.69 Å", "Fe": "5 O (1 at 1.87 and 4 at 1.99 Å) and 1 Br at 3.20 Å [FeO₅Br octahedron, uneven bonds, angles 83 to 97°]", "O1": "2 Fe at 1.87 Å (180° apart) and 4 Sr at 2.80 Å", "O2": "2 Fe at 1.99 Å (166° apart) and 4 Sr (2 at 2.53 and 2 at 2.90 Å)", "Br": "5 Sr (4 at 3.12 and 1 at 3.91 Å) and 1 Fe at 3.20 Å"}, "shortest_distances_of_other_pairs_Å": {"Fe–Fe": 3.75}, "lowest_mixture_of_other_formulas": [{"formula": "Sr2FeO3Br", "space_group": "P4/nmm", "share_of_atoms": 0.729, "formation_energy_eV_per_atom": -2.574, "structure_is_from": "the Materials Project"}, {"formula": "Fe2O3", "space_group": "R-3c", "share_of_atoms": 0.156, "formation_energy_eV_per_atom": -1.715, "structure_is_from": "the Materials Project"}, {"formula": "Sr4OBr6", "space_group": "P6_3mc", "share_of_atoms": 0.115, "formation_energy_eV_per_atom": -2.602, "structure_is_from": "the Materials Project"}], "energy_above_that_mixture_meV_per_atom": -19}, "measured": ["Measured at an unlisted temperature: a = 3.955 Å and c = 25.415 Å (Knee et al., Solid State Sciences 6, 443, 2004; COD 1529142). The relaxed volume is 0.2% smaller. In the measured cell, the relaxed fractional coordinates put every atom within 0.02 Å of its measured place.", "The measured magnetic order is antiferromagnetic, in a G-type pattern, at 4 K, by neutron diffraction, on a polycrystal (Rong et al., arXiv:2611.20133, 2026).", "The measured ordered moment of its Fe atoms is 4.07 μB, at 2 K, by neutron diffraction, on a powder (Knee et al., Solid State Sciences, 2004).", "The measured Néel temperature is about 540 K, from the magnetic susceptibility, on a polycrystal (Rong et al., arXiv:2611.20133, 2026).", "The measured direction of the moments is in the basal plane, at 2 K, by neutron diffraction, on a powder (Knee et al., Solid State Sciences, 2004).", "A real order can be non-collinear, or repeat over a longer distance than any of the few arrangements that are calculated.", "An ordered moment that is measured by neutrons includes the orbital part, and in an antiferromagnet is lowered by zero-point fluctuations of the spins, while a calculated one is the spin within a sphere.", "Measured: volume 16.56 Å³/atom (diffraction)."], "structure": {"cell": {"a": 3.956, "c": 25.349}, "sites": [["Sr", "2a", 0, 0, 0], ["Sr", "4e", 0, 0, 0.1457], ["Fe", "4e", 0, 0, 0.4261], ["O", "2b", 0, 0, 0.5], ["O", "8g", 0, 0.5, 0.0836], ["Br", "4e", 0, 0, 0.3]], "relaxed_in": "r²SCAN+U+rVV10 (U = 2.5 eV on Fe)", "before_relaxation": {"source": "a measured one from the Crystallography Open Database", "space_group": "I4/mmm", "cell": {"a": 3.955, "c": 25.415}, "sites": [["Sr", "2a", 0, 0, 0], ["Sr", "4e", 0, 0, 0.1465], ["Fe", "4e", 0, 0, 0.4265], ["O", "2b", 0, 0, 0.5], ["O", "8g", 0, 0.5, 0.0838], ["Br", "4e", 0, 0, 0.2999]]}}, "notes_on_the_results": {"notes": ["DFT reaches this structure both by itself and after a learned potential has taken the relaxation's first steps. No distortion of lower symmetry was looked for, except any that an order of spins or orbitals brings, so the crystal may be unstable against one.", "Through its 12 O, Sr1 shares faces with 6 Sr and 8 Fe, and corners with 12 Sr. Through its 4 O and 5 Br, Sr2 shares faces with 5 Sr and 4 Fe, edges with 4 Sr, and corners with 8 Sr and 1 Fe. Through its 5 O and 1 Br, Fe shares faces with 8 Sr, and corners with 1 Sr and 5 Fe (Fe–O–Fe 166 to 180°).", "The strongest bonds, judged by their lengths, form layers, and the shortest contact between those is Br–Br at 3.78 Å.", "The formation energy is relative to fcc Sr (ferromagnetic in r²SCAN+rVV10, unlike the real metal; the moments lower that metal by about 8 meV per Sr atom), Fe's fitted energy, O₂'s fitted energy and solid Br₂.", "Occupations of the d shells' natural orbitals, out of 1 for each spin, with U = 2.5 eV on Fe: Fe, majority 1.00 × 3, 0.98 × 2 and minority 0.29, 0.25, 0.13 × 2, 0.11."]}, "run_times": {"relaxation_and_ground_state": ["r²SCAN+U+rVV10 single point, 10 runs (12 atoms, spin-polarised): from 7 s (100 k-points, light settings) to 21 s (200 k-points) on 4 vCPUs (AMD EPYC), summing to 2.1 min.", "r²SCAN+U+rVV10 single point, 6 runs (24 atoms, spin-polarised, light settings): from 6 s (50 k-points) to 13 s (100 k-points) on 16 vCPUs (AMD EPYC), summing to 52 s.", "r²SCAN+U+rVV10 relaxation, 5 runs (spin-polarised): from 8 s (12 atoms, 200 k-points, 2 steps) to 18 s (24 atoms, 32 k-points, 7 steps) on 16 vCPUs (AMD EPYC), summing to 64 s.", "r²SCAN+U+rVV10 single point (12 atoms, 81 k-points, light settings): 11 s on 4 vCPUs (AMD EPYC).", "r²SCAN+U+rVV10 single point with band energies, 3 runs (24 atoms, 100 k-points, spin-polarised): from 14 s (bands at 7 k-points) to 25 s (bands at 50 k-points) on 16 vCPUs (AMD EPYC), summing to 64 s.", "Together these used 57 vCPU-minutes."]}}